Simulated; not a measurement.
{"formula": "Pb3SnTe4", "space_group": "Pmn2_1", "property": "vacancy", "of": {"defect": "Pb vacancy", "charge": 0}, "method": {"name": "r²SCAN+rVV10 supercell, relaxed in a fixed cell", "program": "dft", "known_error": "In 25 pure metals the vacancy's energy was 0.3 eV from the measured one on average and up to 1.1 eV off, and five vacancies other than O's in compounds with a gap were 0.2 to 1.1 eV too low; no alloy or metallic compound was checked, and of magnetic compounds only two oxides, whose O vacancies were 0.3 and 0.9 eV too high."}, "notes": ["Only the neutral defect was calculated, though in a crystal with a gap a charged one may cost less.", "An element's sites are numbered in the order in which the structure lists them.", "The values leave out spin–orbit coupling.", "The remaining notes are on the crystal's structure and ground state.", "The ground state's two gaps alone don't show whether spin–orbit coupling has inverted the bands.", "Without spin–orbit coupling, the gap in r²SCAN+rVV10 of a compound of Pb, Bi or Po can be far wider than the real one, as it is in PbTe and Bi₂Te₃.", "With spin–orbit coupling a gap in r²SCAN+rVV10 is usually too narrow, unless the bands are inverted, so it needn't be nearer the real one than the gap without."], "caution": "The crystal's structure or ground state is in some doubt; see the notes after the results.", "values": {"formation_energy_with_its_atom_put_in_its_element_eV": null, "element_as": null, "change_of_net_moment_muB": null}, "structure": {"cell": {"a": 8.939, "b": 10.896, "c": 6.515}, "sites": [["Pb", "2a", 0, 0.1804, 0], ["Pb", "4b", 0.2262, 0.6602, 0.0023], ["Sn", "2a", 0, 0.8448, 0.514], ["Te", "2a", 0, 0.1789, 0.4941], ["Te", "2a", 0, 0.8781, 0.9784], ["Te", "4b", 0.2256, 0.6465, 0.493]], "relaxed_in": "r²SCAN+rVV10", "starting_structure": "a calculated one from the Alexandria database"}, "ground_state": {"method": "r²SCAN+rVV10", "program": "dft", "energy_above_hull_meV_per_atom": 155, "magnetic_order": "none"}, "notes_on_the_results": {"notes": ["Its energy isn't settled. Of the 50 atoms over 5.2 Å away, it moves 26 by more than the 0.5 Å that is allowed. The largest such move is Pb's 2.25 Å, so the supercell may be too small for it, or the crystal unstable. The crystal itself has a lower form, into which the defect lets it relax. With the atom put back, the supercell of 64 atoms relaxes to 48 meV per atom under the crystal, or 3.07 eV in all. There Pb has moved furthest, by 1.51 Å, and to within 0.1 Å the space group is P1. In a supercell of 64 atoms that repeats every 14.1 Å, the calculation gave 1.40 eV for the vacancy on Pb2, against fcc Pb (space group Fm-3m). The vacancy is set against the supercell relaxed without it, which lies 3.07 eV under the undistorted crystal. A lone vacancy's energy in this crystal may be very different, so nothing here counts as a value. A learned potential (PET-OMat) gave DFT its first guess. Four further starting structures for DFT, on one of the sites, had a new bond between two of the vacancy's anions. Those gave no clearly lower form.", "The remaining notes are on the crystal's structure and ground state.", "Another structure of this formula, one from the Materials Project in space group P4/mmm, lies 151 meV per atom below the crystal."]}, "run_times": {"this_property": ["The learned potential PET-OMat, relaxations of a supercell with a vacancy (63 atoms, 2 defect positions): 45 s on 16 vCPUs (AMD EPYC).", "r²SCAN+rVV10 relaxation in a fixed cell, 10 runs (9 k-points): from 1.8 min (63 atoms, 7 steps) to 11 min (63 atoms, 22 steps) on 16 vCPUs (AMD EPYC), summing to 57 min.", "r²SCAN+rVV10 single point, 23 runs: from 23 s (16 atoms, 108 k-points) to 2.5 min (63 atoms, 9 k-points, spin-polarised) on 16 vCPUs (AMD EPYC), summing to 40 min.", "r²SCAN+rVV10 single point (16 atoms, 36 k-points): 29 s on 4 vCPUs (AMD EPYC).", "Together these used 26 vCPU-hours.", "Its runs, timed or not, include those on the perfect crystal, but not any shared ones behind its element's energy."]}}